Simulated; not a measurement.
{"material": "amorphous SiO₂/largely crystalline HfO₂ with an oxide layer of 50% Ge and 50% Ra", "family": "dipole layers between amorphous silica and largely crystalline hafnia", "design": {"dopant": "Ra", "codopant": "Ge", "share": 50}, "added_cations_1e14_per_cm2": {"Ge": 3.63, "Ra": 3.63}, "method": "Learned potentials made this structure. NEP89 quenched the two films, and PET-MAD relaxed them, and then, with every mass set to 25 u, melted the middle of the stack at 5000 K, held it at 3200 K for 4.5 ps, cooled it to 1400 K in 9 ps and then to 100 K, and relaxed it. r²SCAN at 500 eV (PAW, Γ point, dipole correction) then relaxed it for up to 12 steps, towards 0.12 eV/Å. Atoms tagged 0 stayed where the potentials put them, and those tagged 2 moved as one body. The undoped stacks' and crystalline oxides' values were calculated beforehand in the DFT code, with the same PAW files. A threshold shift is the vacuum step of a blank, which is the same stack with a layer of HfO₂, less this stack's.", "check_against_measurements": "This method missed its check: for six elements, differences between mean shifts were 0.32 V off, where 0.25 was allowed and predicting no change gives 0.44. That supports a large change's direction, and not its size. The other quantities are unchecked. No measured shift was compared for Ge. No measured shift was compared for Ra.", "limits": "There is no silicon channel, gate metal or fixed charge, and the layer was put at the interface by hand. The potentials have no explicit long-range electrostatics. PET-MAD's energies favour large dipoles more than r²SCAN's do, so it probably exaggerates differences between layers. The slab's free faces can set its gap. The melt's height is fixed by an assumed volume for each oxide, which the added thickness mostly repeats.", "note": "This is one small glass. Its step scatters from glass to glass by 0.6 to 1.2 V, depending on the layer, so only the mean of many is a prediction. A state's shares are as the DFT code divides it among the atoms, and another division would give other shares.", "zero_of_the_shifts": "The blank only adds HfO₂ to HfO₂, which should shift nothing, yet its vacuum step lies 0.26 ± 0.05 V from that of the stack with no layer, for an unknown cause. So the zero of these shifts is unsure by about that much, and those from the blank were mostly more negative than the measured ones.", "threshold_shift_of_all_cells_V": {"mean": -0.895, "standard_error": 0.082, "cells": 118, "mean_from_the_stack_with_no_layer": -0.644}, "r2SCAN": {"vacuum_step_hafnia_less_silica_eV": 0.61, "slab_gap_eV": 3.214, "highest_filled_state_shares": {"O": 0.94, "Si": 0.0, "Hf": 0.05, "Ra": 0.01, "Ge": 0.0}, "lowest_empty_state_shares": {"O": 0.65, "Si": 0.14, "Hf": 0.03, "Ra": 0.1, "Ge": 0.09}, "threshold_shift_V": -1.406, "largest_force_left_eV_per_angstrom": 0.604, "dopants": {"Ge": {"effective_coordination_number": 3.9, "oxygen_bond_angstrom": 1.75, "share_of_its_oxygens_on_Si": 0.31, "share_of_its_oxygens_on_Hf": 0.31}, "Ra": {"effective_coordination_number": 5.65, "oxygen_bond_angstrom": 2.77, "share_of_its_oxygens_on_Si": 0.04, "share_of_its_oxygens_on_Hf": 0.74}}, "Si_O_Si_bridges": 46, "oxygens_on_one_Si": 4, "O_O_bonds": 0}, "structure_from_the_learned_potentials": {"cell_angstrom": [10.5, 10.5, 30.0], "elements": "O Si O O Si O O O Si O O O Si Si O O Si O O Si Si Si O O O O O O O Si Si O O Si O Si Si O Si O O O O O O O Si O O Si O Si O Si O Si O O O Si O O O Si O O Si Si O O O O O O Hf O O Hf O Hf O Hf O O Hf O O O O O O Hf O O Hf Hf O O Hf O Hf O O O O O O Hf Hf Hf O Hf O Hf Hf O Hf O O O O Hf O O O Hf Hf O O Hf O O O Hf O O Hf O O O Hf O O O Ra Ra O O O O O Ge Ra Ra O Ge O O O O O Ge O Ge", "tags": "11101001111001111000000001101101110011010000100011111010011010010000101122212222121121212211212111112211211111222112112211221221122212111222122111111111111111111111", "positions_angstrom": [[0.843, 8.029, 12.669], [10.055, 8.934, 12.194], [5.956, 6.126, 9.34], [5.727, 4.44, 7.501], [5.048, 8.474, 11.68], [9.86, 3.636, 6.102], [4.069, 10.345, 7.84], [7.518, 8.014, 10.514], [0.604, 1.173, 12.1], [6.848, 3.8, 9.848], [6.137, 7.502, 12.47], [3.89, 1.062, 5.498], [5.192, 7.603, 6.286], [5.872, 1.027, 11.164], [0.446, 5.443, 10.338], [3.179, 5.792, 9.357], [1.6, 6.26, 9.488], [2.062, 2.992, 5.85], [9.553, 6.292, 6.26], [6.739, 4.906, 8.659], [4.602, 10.347, 6.295], [10.162, 10.208, 6.727], [0.714, 2.523, 8.038], [4.682, 3.587, 5.413], [3.867, 2.398, 7.756], [8.689, 8.399, 12.905], [2.222, 1.128, 12.326], [0.279, 1.008, 5.93], [8.829, 2.158, 9.198], [8.579, 8.704, 9.527], [3.622, 2.554, 6.136], [1.838, 7.612, 10.398], [2.581, 3.562, 11.386], [7.71, 7.427, 11.998], [6.201, 0.14, 6.462], [4.479, 6.776, 9.129], [2.252, 7.56, 11.978], [0.42, 1.37, 10.527], [4.22, 1.172, 8.782], [3.104, 1.34, 9.942], [7.399, 4.626, 5.525], [4.439, 8.884, 5.588], [8.222, 4.952, 7.972], [5.248, 6.187, 5.491], [5.632, 1.127, 9.559], [1.017, 6.368, 7.967], [5.783, 4.693, 5.909], [9.318, 7.638, 8.595], [0.34, 4.944, 12.86], [9.876, 5.078, 11.544], [3.533, 8.532, 12.4], [3.184, 2.064, 11.38], [0.007, 10.354, 12.796], [8.778, 4.847, 6.426], [4.711, 1.907, 11.925], [7.301, 9.563, 6.965], [8.658, 9.953, 6.186], [10.476, 2.352, 12.943], [3.149, 2.34, 16.611], [10.303, 7.266, 7.351], [5.66, 9.996, 11.698], [10.142, 0.188, 8.282], [4.367, 7.405, 7.656], [8.018, 2.848, 10.409], [7.586, 9.566, 8.568], [0.325, 8.695, 6.697], [10.347, 1.604, 9.049], [0.586, 2.57, 6.422], [9.117, 3.711, 11.2], [6.732, 8.081, 6.563], [9.731, 9.196, 10.616], [4.592, 7.979, 10.219], [8.735, 9.548, 22.572], [5.236, 6.825, 22.771], [1.737, 8.299, 24.157], [5.569, 5.53, 18.824], [3.478, 1.904, 24.581], [10.483, 0.463, 23.051], [5.229, 4.296, 22.575], [10.483, 5.712, 23.058], [0.014, 8.234, 20.861], [5.238, 8.298, 24.162], [3.444, 0.266, 20.779], [5.371, 0.548, 18.837], [6.984, 0.461, 23.058], [3.533, 8.299, 20.202], [6.982, 1.901, 24.586], [7.468, 9.794, 16.68], [10.486, 9.594, 24.524], [1.734, 6.825, 22.769], [1.495, 0.228, 18.877], [8.736, 4.125, 20.504], [1.733, 1.575, 22.765], [6.947, 8.257, 20.791], [8.73, 3.048, 24.162], [1.818, 9.304, 20.36], [5.708, 8.325, 18.588], [8.764, 0.871, 14.858], [7.217, 1.504, 19.05], [8.92, 0.269, 18.917], [1.73, 3.047, 24.158], [6.989, 9.595, 24.534], [1.546, 2.711, 18.822], [3.843, 3.039, 19.702], [3.486, 7.155, 24.581], [2.755, 6.109, 12.501], [8.988, 2.83, 18.893], [5.176, 4.344, 20.402], [0.013, 1.594, 19.512], [5.37, 9.508, 16.979], [10.482, 1.9, 24.582], [3.484, 5.712, 23.056], [8.735, 6.825, 22.77], [3.213, 1.393, 18.513], [1.794, 4.14, 20.356], [8.733, 1.578, 22.769], [10.423, 6.823, 19.476], [3.437, 5.322, 20.936], [3.488, 9.597, 24.533], [10.487, 7.152, 24.585], [0.033, 3.006, 20.902], [8.727, 9.391, 20.508], [5.241, 9.546, 22.576], [5.234, 1.574, 22.772], [6.851, 3.054, 20.254], [8.737, 8.299, 24.159], [6.983, 5.71, 23.059], [10.421, 5.463, 21.0], [1.613, 4.959, 16.15], [3.483, 0.461, 23.055], [6.974, 4.343, 24.536], [1.74, 9.546, 22.572], [4.537, 8.291, 15.801], [5.23, 3.049, 24.161], [7.093, 0.279, 20.83], [8.588, 3.697, 14.643], [5.156, 9.494, 20.373], [8.724, 4.298, 22.578], [6.988, 7.151, 24.587], [1.73, 4.296, 22.575], [7.011, 6.863, 19.372], [10.476, 4.343, 24.532], [3.479, 4.346, 24.533], [7.218, 2.069, 17.081], [9.549, 4.62, 16.756], [3.334, 0.007, 14.606], [2.676, 3.521, 14.058], [3.516, 10.304, 17.255], [1.184, 8.096, 18.55], [1.297, 5.401, 18.924], [10.449, 0.217, 20.982], [9.614, 2.386, 14.46], [10.107, 9.462, 16.776], [3.325, 6.615, 17.568], [8.636, 6.099, 11.85], [2.052, 3.364, 15.75], [8.764, 8.032, 18.862], [0.521, 2.33, 15.629], [7.336, 1.696, 11.383], [5.674, 0.512, 15.266], [8.694, 5.58, 19.04], [2.053, 4.527, 12.778], [7.024, 5.511, 20.97], [7.271, 0.856, 15.843]]}, "structure_after_r2SCAN": {"cell_angstrom": [10.5, 10.5, 30.0], "elements": "O Si O O Si O O O Si O O O Si Si O O Si O O Si Si Si O O O O O O O Si Si O O Si O Si Si O Si O O O O O O O Si O O Si O Si O Si O Si O O O Si O O O Si O O Si Si O O O O O O Hf O O Hf O Hf O Hf O O Hf O O O O O O Hf O O Hf Hf O O Hf O Hf O O O O O O Hf Hf Hf O Hf O Hf Hf O Hf O O O O Hf O O O Hf Hf O O Hf O O O Hf O O Hf O O O Hf O O O Ra Ra O O O O O Ge Ra Ra O Ge O O O O O Ge O Ge", "tags": "11101001111001111000000001101101110011010000100011111010011010010000101122212222121121212211212111112211211111222112112211221221122212111222122111111111111111111111", "positions_angstrom": [[0.827, 8.223, 12.583], [9.98, 9.043, 12.171], [5.954, 6.123, 9.321], [5.727, 4.44, 7.501], [5.018, 8.502, 11.676], [9.86, 3.636, 6.102], [4.069, 10.345, 7.84], [7.486, 7.988, 10.467], [0.553, 1.29, 12.176], [6.863, 3.806, 9.843], [6.101, 7.499, 12.447], [3.89, 1.062, 5.498], [5.192, 7.603, 6.286], [5.876, 1.016, 11.163], [0.42, 5.451, 10.29], [3.17, 5.804, 9.357], [1.592, 6.287, 9.495], [2.062, 2.992, 5.85], [9.553, 6.292, 6.26], [6.739, 4.906, 8.659], [4.602, 10.347, 6.295], [10.162, 10.208, 6.727], [0.714, 2.523, 8.038], [4.682, 3.587, 5.413], [3.867, 2.398, 7.756], [8.648, 8.386, 12.841], [2.178, 1.057, 12.332], [0.279, 1.008, 5.93], [8.819, 2.16, 9.166], [8.56, 8.694, 9.524], [3.622, 2.554, 6.136], [1.803, 7.68, 10.328], [2.637, 3.532, 11.609], [7.667, 7.413, 11.957], [6.201, 0.14, 6.462], [4.479, 6.776, 9.129], [2.225, 7.704, 11.92], [0.378, 1.502, 10.575], [4.22, 1.172, 8.782], [3.103, 1.384, 9.941], [7.399, 4.626, 5.525], [4.439, 8.884, 5.588], [8.222, 4.952, 7.972], [5.248, 6.187, 5.491], [5.628, 1.145, 9.55], [1.017, 6.368, 7.967], [5.783, 4.693, 5.909], [9.318, 7.638, 8.595], [0.319, 5.049, 12.796], [9.846, 5.096, 11.509], [3.519, 8.632, 12.346], [3.156, 2.013, 11.431], [-0.26, 10.522, 12.74], [8.778, 4.847, 6.426], [4.696, 1.852, 11.943], [7.301, 9.563, 6.965], [8.658, 9.953, 6.186], [10.694, 2.466, 13.173], [2.893, 3.446, 16.982], [10.303, 7.266, 7.351], [5.723, 9.978, 11.639], [10.142, 0.188, 8.282], [4.367, 7.405, 7.656], [8.027, 2.841, 10.403], [7.586, 9.566, 8.568], [0.325, 8.695, 6.697], [10.347, 1.604, 9.049], [0.586, 2.57, 6.422], [9.143, 3.677, 11.206], [6.732, 8.081, 6.563], [9.678, 9.254, 10.577], [4.597, 7.985, 10.202], [8.791, 10.829, 22.824], [5.292, 8.106, 23.023], [1.792, 9.58, 24.409], [5.784, 6.632, 19.004], [3.534, 3.185, 24.832], [10.538, 1.744, 23.302], [5.285, 5.577, 22.826], [10.538, 6.993, 23.309], [0.057, 9.482, 21.068], [5.294, 9.58, 24.413], [3.501, 1.532, 20.908], [5.58, 1.503, 19.062], [7.04, 1.742, 23.31], [3.559, 9.511, 20.6], [7.037, 3.182, 24.838], [7.482, 10.769, 16.984], [10.542, 10.876, 24.776], [1.79, 8.106, 23.021], [1.466, 1.447, 19.065], [8.794, 5.37, 20.71], [1.788, 2.856, 23.017], [7.016, 9.495, 21.024], [8.786, 4.329, 24.414], [1.841, 10.53, 20.561], [5.646, 9.35, 18.879], [8.699, 1.598, 14.983], [7.258, 2.699, 19.345], [8.957, 1.518, 19.22], [1.786, 4.328, 24.41], [7.045, 10.876, 24.786], [1.925, 3.856, 19.61], [4.663, 4.018, 19.481], [3.541, 8.436, 24.832], [2.709, 6.228, 12.381], [9.078, 4.048, 19.09], [5.354, 5.478, 20.587], [0.123, 2.863, 19.804], [5.389, 10.534, 17.248], [10.538, 3.181, 24.834], [3.539, 6.993, 23.308], [8.79, 8.107, 23.022], [3.416, 2.523, 18.876], [1.701, 5.498, 20.699], [8.788, 2.859, 23.02], [10.47, 8.048, 19.642], [3.528, 6.348, 21.087], [3.544, 10.878, 24.784], [10.543, 8.434, 24.837], [-0.021, 4.288, 21.203], [8.786, 10.626, 20.765], [5.297, 10.827, 22.828], [5.29, 2.855, 23.024], [7.082, 4.237, 20.652], [8.792, 9.58, 24.41], [7.039, 6.992, 23.311], [10.473, 6.795, 21.245], [0.966, 5.733, 16.249], [3.539, 1.742, 23.307], [7.029, 5.624, 24.787], [1.796, 10.827, 22.823], [4.477, 9.328, 16.11], [5.286, 4.33, 24.412], [7.158, 1.531, 21.115], [8.688, 4.359, 14.435], [5.232, 10.615, 20.627], [8.78, 5.579, 22.829], [7.043, 8.432, 24.838], [1.786, 5.577, 22.827], [7.112, 8.061, 19.605], [10.531, 5.624, 24.783], [3.534, 5.627, 24.784], [7.397, 3.084, 17.253], [8.835, 5.519, 16.739], [3.271, 1.26, 15.021], [2.533, 4.106, 14.37], [3.618, 11.454, 17.584], [1.318, 9.301, 18.839], [1.273, 6.569, 19.114], [10.516, 1.488, 21.239], [9.671, 3.007, 14.515], [10.225, 10.757, 17.156], [3.438, 7.676, 18.015], [8.567, 6.077, 11.747], [1.708, 4.247, 16.034], [8.818, 9.271, 19.116], [0.41, 2.963, 15.831], [7.332, 1.701, 11.367], [5.686, 1.554, 15.567], [8.772, 6.781, 19.178], [2.031, 4.679, 12.825], [7.111, 6.77, 21.208], [7.317, 1.782, 16.09]]}, "run_times": ["melt and quench of 2 cells with the learned potential PET-MAD, 64 runs (164 atoms): 2,034 to 4,594 s each on 4 vCPUs (AMD EPYC, Intel Xeon).", "r²SCAN relaxation, 128 runs (164 atoms): 271 to 3,019 s each on 16 vCPUs (AMD EPYC, Intel Xeon).", "HSE06 single point, 4 runs (164 atoms): 438 to 837 s each on 16 vCPUs (AMD EPYC, Intel Xeon)."]}